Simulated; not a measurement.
{"material": "amorphous SiO₂/largely crystalline HfO₂ with an oxide layer of 75% Yb and 25% In", "family": "dipole layers between amorphous silica and largely crystalline hafnia", "design": {"dopant": "Yb", "codopant": "In", "share": 25}, "added_cations_1e14_per_cm2": {"In": 1.81, "Yb": 5.44}, "method": "Learned potentials made this structure. NEP89 quenched the two films, and PET-MAD relaxed them, and then, with every mass set to 25 u, melted the middle of the stack at 5000 K, held it at 3200 K for 4.5 ps, cooled it to 1400 K in 9 ps and then to 100 K, and relaxed it. r²SCAN in VASP at 420 eV (PAW, Γ point, dipole correction) then relaxed it for up to 12 steps, towards 0.12 eV/Å. Atoms tagged 0 stayed where the potentials put them, and those tagged 2 moved as one body. A threshold shift is the vacuum step of a blank, which is the same stack with a layer of HfO₂, less this stack's. The learned potential is poor for open 4f shells, so it melted Lu in place of Yb, and only the DFT relaxation tells the two apart. There Yb is trivalent, with its 4f electrons held in the core, so their levels are left out of the gap. Our DFT code has no PAW file of Eu, Gd or Yb with 4f in the core, so VASP calculated these cells. The undoped ones are our DFT code's.", "check_against_measurements": "This method missed its check: for six elements, differences between mean shifts were 0.32 V off, where 0.25 was allowed and predicting no change gives 0.44. That supports a large change's direction, and not its size. The other quantities are unchecked. No measured shift was compared for In. No measured shift was compared for Yb.", "limits": "There is no silicon channel, gate metal or fixed charge, and the layer was put at the interface by hand. The potentials have no explicit long-range electrostatics. PET-MAD's energies favour large dipoles more than r²SCAN's do, so it probably exaggerates differences between layers. The slab's free faces can set its gap. The melt's height is fixed by an assumed volume for each oxide, which the added thickness mostly repeats.", "note": "This is one small glass. Its step scatters from glass to glass by 0.6 to 1.2 V, depending on the layer, so only the mean of many is a prediction. A state's shares are of its weight inside VASP's PAW spheres, and another division would give other shares.", "zero_of_the_shifts": "The blank only adds HfO₂ to HfO₂, which should shift nothing, yet its vacuum step lies 0.26 ± 0.05 V from that of the stack with no layer, for an unknown cause. So the zero of these shifts is unsure by about that much, and those from the blank were mostly more negative than the measured ones. This layer's mean shift is negative from the blank and positive from the stack with no layer, so the calculation doesn't show which way it moves a threshold.", "threshold_shift_of_all_cells_V": {"mean": -0.165, "standard_error": 0.072, "cells": 125, "mean_from_the_stack_with_no_layer": 0.103}, "r2SCAN": {"vacuum_step_hafnia_less_silica_eV": -0.533, "slab_gap_eV": 2.845, "highest_filled_state_shares": {"O": 0.91, "Si": 0.0, "Hf": 0.08, "In": 0.0, "Yb": 0.01}, "lowest_empty_state_shares": {"O": 0.4, "Si": 0.04, "Hf": 0.01, "In": 0.52, "Yb": 0.03}, "threshold_shift_V": -1.111, "largest_force_left_eV_per_angstrom": 0.387, "dopants": {"In": {"effective_coordination_number": 4.21, "oxygen_bond_angstrom": 2.092, "share_of_its_oxygens_on_Si": 0.56, "share_of_its_oxygens_on_Hf": 0.44}, "Yb": {"effective_coordination_number": 5.94, "oxygen_bond_angstrom": 2.265, "share_of_its_oxygens_on_Si": 0.46, "share_of_its_oxygens_on_Hf": 0.68}}, "Si_O_Si_bridges": 40, "oxygens_on_one_Si": 16, "O_O_bonds": 0}, "structure_from_the_learned_potentials": {"cell_angstrom": [10.5, 10.5, 29.0], "elements": "O O O O O O Si Si Si O O O Si O Si Si Si Si O O O O O Si O O O Si O O Si O O O Si O O O Si O O Si O O O O O Si Si O Si O O O O O Si O O Si O Si O Si Si Si O O Si O O O O Hf Hf O Hf Hf O O Hf O O O Hf O O O O O O O Hf O Hf O O O O O Hf Hf O O O Hf Hf Hf O Hf O Hf O O O Hf O Hf O O O O O Hf O O O O O Hf O O Hf O Hf O O O Hf O O Hf Hf O O O In Yb Yb O Yb Yb O O Yb O O O O O Yb O In O", "tags": "11001100000011010001100001110101101101101100000100001011100001010101011112222112122221212122212121222122211211112112121221211112221211111111221211111111111111111111", "positions_angstrom": [[1.066, 3.821, 10.913], [2.108, 4.562, 13.284], [2.245, 6.961, 5.995], [9.739, 0.756, 5.208], [3.164, 2.179, 11.284], [6.495, 10.173, 10.485], [4.377, 3.445, 6.776], [8.325, 4.834, 6.557], [2.793, 5.748, 6.923], [3.972, 4.904, 6.144], [1.731, 2.239, 8.846], [9.006, 8.667, 5.536], [3.528, 0.586, 11.522], [10.095, 10.099, 12.374], [6.05, 4.673, 8.784], [6.134, 10.025, 12.041], [5.438, 9.182, 6.613], [8.047, 7.608, 6.333], [8.058, 1.578, 6.979], [3.083, 5.286, 10.708], [3.858, 7.664, 10.678], [2.16, 9.079, 7.746], [0.265, 2.458, 6.785], [9.608, 6.411, 8.568], [4.755, 3.789, 8.337], [6.982, 3.89, 9.821], [3.113, 7.553, 13.266], [10.234, 0.211, 10.842], [3.973, 8.956, 5.937], [9.075, 4.729, 12.283], [6.451, 1.424, 6.857], [9.278, 7.456, 12.572], [5.214, 0.761, 15.883], [10.213, 9.863, 7.415], [9.668, 6.132, 11.717], [0.961, 1.208, 11.011], [1.187, 9.284, 5.338], [5.466, 5.985, 9.517], [3.92, 1.593, 16.522], [9.506, 5.06, 7.669], [9.329, 6.142, 10.127], [1.869, 4.982, 11.768], [5.422, 9.258, 8.256], [1.712, 4.614, 7.395], [3.032, 2.526, 6.663], [6.487, 8.022, 6.206], [5.645, 2.652, 6.145], [3.901, 6.327, 9.744], [9.346, 2.083, 6.119], [3.34, 6.514, 8.236], [2.411, 8.58, 6.21], [6.914, 4.845, 7.404], [5.471, 8.629, 12.479], [8.411, 7.38, 7.942], [0.286, 9.482, 9.877], [7.387, 10.057, 13.021], [1.771, 2.439, 10.452], [0.404, 7.352, 8.339], [8.251, 6.157, 5.62], [1.647, 2.975, 7.417], [6.047, 0.08, 6.053], [4.338, 7.513, 12.229], [5.942, 1.275, 8.39], [5.734, 5.654, 13.939], [10.173, 9.781, 5.794], [5.452, 10.498, 9.27], [8.738, 3.546, 5.635], [4.027, 0.141, 10.028], [0.667, 8.96, 8.359], [5.962, 4.072, 13.871], [2.608, 10.041, 12.275], [5.006, 0.716, 12.412], [6.653, 8.608, 15.525], [2.163, 4.439, 22.259], [9.16, 4.433, 22.265], [0.412, 0.298, 21.968], [0.417, 7.022, 23.361], [8.036, 5.951, 19.703], [9.217, 7.243, 20.3], [7.415, 5.548, 21.981], [7.131, 10.462, 16.133], [7.415, 0.299, 21.974], [5.666, 5.879, 23.792], [0.396, 3.019, 21.777], [3.913, 1.77, 23.36], [0.987, 6.779, 18.605], [2.162, 0.63, 23.778], [7.703, 2.332, 12.779], [5.66, 3.067, 23.745], [5.419, 3.826, 20.03], [2.172, 8.322, 23.724], [3.931, 8.272, 21.772], [0.408, 1.771, 23.36], [3.27, 8.141, 17.1], [3.922, 7.024, 23.36], [9.824, 4.283, 15.721], [9.167, 8.32, 23.738], [7.091, 4.415, 16.44], [2.168, 5.883, 23.784], [2.155, 3.069, 23.727], [5.667, 9.684, 22.256], [0.06, 8.482, 19.695], [9.163, 0.624, 23.785], [3.916, 0.299, 21.966], [5.672, 8.321, 23.735], [7.798, 0.98, 19.509], [8.093, 8.247, 14.096], [5.666, 4.434, 22.268], [0.374, 8.984, 17.621], [5.717, 4.112, 18.036], [2.069, 4.265, 20.144], [0.171, 7.106, 16.641], [5.658, 0.624, 23.783], [8.88, 9.967, 15.022], [1.647, 5.643, 16.228], [7.411, 1.77, 23.367], [0.9, 3.576, 17.92], [9.162, 9.684, 22.258], [1.11, 7.955, 14.967], [9.17, 5.877, 23.789], [3.921, 3.02, 21.779], [8.999, 7.355, 15.613], [3.919, 5.546, 21.976], [9.006, 0.967, 13.635], [2.691, 0.648, 16.91], [9.642, 1.863, 19.034], [3.934, 4.951, 17.702], [9.154, 3.068, 23.743], [7.409, 3.017, 21.782], [2.165, 9.688, 22.252], [6.386, 6.016, 18.528], [0.413, 5.545, 21.975], [4.363, 2.021, 19.994], [7.546, 1.735, 15.116], [0.839, 2.594, 19.75], [9.116, 4.365, 20.042], [10.321, 2.312, 14.074], [8.938, 6.051, 17.826], [2.28, 9.523, 17.939], [9.211, 9.931, 20.149], [0.411, 8.27, 21.775], [7.419, 7.024, 23.367], [2.119, 5.153, 18.324], [7.421, 8.269, 21.777], [3.544, 2.597, 15.297], [5.772, 0.675, 20.083], [8.341, 3.072, 10.974], [5.543, 2.096, 14.11], [8.254, 3.972, 14.367], [2.436, 1.473, 19.698], [1.173, 8.515, 12.917], [1.286, 3.653, 15.025], [0.84, 6.307, 11.798], [4.476, 2.311, 17.899], [7.122, 6.565, 16.545], [4.962, 6.2, 15.244], [7.553, 10.292, 17.974], [7.25, 2.638, 18.408], [5.12, 6.126, 12.522], [1.945, 9.312, 19.912], [9.078, 3.718, 17.704], [8.983, 1.147, 10.474], [3.078, 7.029, 15.376], [7.261, 6.236, 14.155]]}, "structure_after_r2SCAN": {"cell_angstrom": [10.5, 10.5, 29.0], "elements": "O O O O O O Si Si Si O O O Si O Si Si Si Si O O O O O Si O O O Si O O Si O O O Si O O O Si O O Si O O O O O Si Si O Si O O O O O Si O O Si O Si O Si Si Si O O Si O O O O Hf Hf O Hf Hf O O Hf O O O Hf O O O O O O O Hf O Hf O O O O O Hf Hf O O O Hf Hf Hf O Hf O Hf O O O Hf O Hf O O O O O Hf O O O O O Hf O O Hf O Hf O O O Hf O O Hf Hf O O O In Yb Yb O Yb Yb O O Yb O O O O O Yb O In O", "tags": "11001100000011010001100001110101101101101100000100001011100001010101011112222112122221212122212121222122211211112112121221211112221211111111221211111111111111111111", "positions_angstrom": [[1.149, 3.93, 10.779], [2.213, 4.544, 13.165], [2.245, 6.961, 5.995], [9.739, 0.756, 5.208], [3.174, 2.197, 11.232], [6.554, 10.179, 10.452], [4.377, 3.445, 6.776], [8.325, 4.834, 6.557], [2.793, 5.748, 6.923], [3.972, 4.904, 6.144], [1.731, 2.239, 8.846], [9.006, 8.667, 5.536], [3.577, 0.622, 11.489], [10.092, 10.159, 12.332], [6.05, 4.673, 8.784], [6.218, 10.082, 12.018], [5.438, 9.182, 6.613], [8.047, 7.608, 6.333], [8.058, 1.578, 6.979], [3.22, 5.337, 10.678], [3.968, 7.742, 10.608], [2.16, 9.079, 7.746], [0.265, 2.458, 6.785], [9.608, 6.411, 8.568], [4.755, 3.789, 8.337], [6.963, 3.902, 9.848], [3.234, 7.595, 13.162], [10.239, 0.262, 10.797], [3.973, 8.956, 5.937], [9.234, 4.753, 12.237], [6.451, 1.424, 6.857], [9.438, 7.524, 12.483], [5.316, 0.687, 15.572], [10.213, 9.863, 7.415], [9.786, 6.166, 11.678], [0.856, 1.376, 11.098], [1.187, 9.284, 5.338], [5.536, 6.05, 9.427], [4.048, 1.548, 16.199], [9.506, 5.06, 7.669], [9.349, 6.151, 10.116], [1.976, 5.03, 11.679], [5.422, 9.258, 8.256], [1.712, 4.614, 7.395], [3.032, 2.526, 6.663], [6.487, 8.022, 6.206], [5.645, 2.652, 6.145], [3.984, 6.392, 9.705], [9.346, 2.083, 6.119], [3.34, 6.514, 8.236], [2.411, 8.58, 6.21], [6.914, 4.845, 7.404], [5.59, 8.674, 12.444], [8.411, 7.38, 7.942], [0.375, 9.542, 9.869], [7.44, 10.204, 13.025], [1.773, 2.48, 10.441], [0.404, 7.352, 8.339], [8.251, 6.157, 5.62], [1.647, 2.975, 7.417], [6.047, 0.08, 6.053], [4.472, 7.557, 12.15], [5.942, 1.275, 8.39], [5.934, 5.698, 13.789], [10.173, 9.781, 5.794], [5.48, 10.496, 9.267], [8.738, 3.546, 5.635], [4.056, 0.159, 10.001], [0.667, 8.96, 8.359], [6.22, 4.128, 13.719], [2.623, 10.1, 12.221], [5.066, 0.762, 12.329], [6.778, 8.616, 15.376], [2.45, 4.165, 21.888], [9.447, 4.158, 21.894], [0.698, 0.023, 21.597], [0.703, 6.748, 22.99], [8.218, 5.916, 19.521], [9.562, 7.007, 20.141], [7.701, 5.274, 21.61], [7.215, 10.461, 15.994], [7.701, 0.024, 21.604], [5.952, 5.604, 23.421], [0.682, 2.745, 21.406], [4.199, 1.495, 22.99], [1.177, 6.489, 18.301], [2.448, 0.355, 23.407], [7.902, 2.37, 12.694], [5.946, 2.793, 23.374], [5.701, 3.594, 19.735], [2.458, 8.048, 23.353], [4.217, 7.997, 21.401], [0.694, 1.496, 22.989], [3.596, 8.34, 16.889], [4.208, 6.75, 22.989], [10.142, 4.747, 15.577], [9.453, 8.045, 23.367], [7.42, 4.402, 16.266], [2.454, 5.608, 23.413], [2.441, 2.795, 23.356], [5.953, 9.41, 21.885], [0.346, 8.202, 19.343], [9.449, 0.35, 23.414], [4.202, 0.024, 21.595], [5.958, 8.046, 23.364], [8.079, 0.787, 19.266], [8.248, 8.307, 14.014], [5.952, 4.159, 21.897], [0.668, 8.794, 17.373], [5.992, 3.983, 17.792], [2.39, 3.928, 19.788], [0.259, 6.706, 16.35], [5.944, 0.35, 23.412], [8.999, 10.014, 14.968], [2.057, 5.52, 16.021], [7.697, 1.496, 22.996], [1.145, 3.395, 17.57], [9.448, 9.409, 21.887], [1.208, 7.747, 14.78], [9.456, 5.603, 23.418], [4.207, 2.746, 21.408], [9.113, 7.436, 15.497], [4.205, 5.272, 21.605], [9.125, 1.05, 13.662], [2.738, 0.686, 16.493], [9.893, 1.725, 18.764], [4.231, 4.819, 17.481], [9.44, 2.793, 23.372], [7.695, 2.743, 21.411], [2.451, 9.414, 21.881], [6.571, 5.896, 18.344], [0.699, 5.271, 21.604], [4.617, 1.799, 19.63], [7.669, 1.762, 15.03], [1.157, 2.318, 19.37], [9.263, 4.251, 19.673], [10.308, 2.494, 14.249], [9.078, 6.098, 17.657], [2.426, 9.6, 17.698], [9.477, 9.697, 19.798], [0.697, 7.996, 21.404], [7.705, 6.75, 22.996], [2.402, 4.957, 18.041], [7.707, 7.994, 21.406], [3.775, 2.652, 15.034], [6.044, 0.524, 19.78], [8.444, 3.076, 10.863], [5.786, 2.148, 13.936], [8.498, 4.074, 14.286], [2.707, 1.127, 19.203], [1.264, 8.484, 12.826], [1.548, 3.672, 14.957], [0.957, 6.356, 11.697], [4.701, 2.184, 17.586], [7.258, 6.601, 16.414], [5.172, 6.22, 15.11], [7.694, 10.096, 17.787], [7.517, 2.435, 18.082], [5.272, 6.17, 12.389], [2.172, 9.091, 19.641], [9.284, 3.642, 17.579], [9.006, 1.146, 10.268], [3.289, 7.102, 15.28], [7.45, 6.302, 13.994]]}, "run_times": ["melt and quench of 2 cells with the learned potential PET-MAD, 64 runs (164 atoms): 4,088 to 6,541 s each on 4 vCPUs (AMD EPYC).", "r²SCAN relaxation in VASP, 127 runs (164 atoms): 902 to 9,894 s each on 16 vCPUs (AMD EPYC, Intel Xeon).", "HSE06 single point in VASP, 4 runs (164 atoms): 1,234 to 2,274 s each on 16 vCPUs (AMD EPYC).", "r²SCAN relaxation in VASP, with no result as it passed its time limit: 24,004 s on 16 vCPUs (AMD EPYC)."]}